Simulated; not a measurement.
{"step": "SiClN(C(CH3)(NCH(CH3)2))(CH(CH3)2)* → iPr-amd* + SiCl*", "abbreviations": {"iPr-amd": "N,N'-diisopropylacetamidinate, C8H17N2"}, "face": "CoSi₂(111)", "about": "Part of a network of reactions for the thermal atomic layer deposition of CoSi2 on itself. The slab was cut from the crystal at rev-vdW-DF2's lattice (a = 5.349 Å), and is 10.7 Å thick, with its lowest 50% of atoms held and Si outermost. In rev-vdW-DF2 it had the lowest surface energy of 18 endings of 9 low-index faces that aren't polar, each in its smallest cell, at chemical potentials midway between those of the film's equilibria with its two neighbouring solids. In rev-vdW-DF2's tests of this slab with Cl, CO and an adatom, a finer k-mesh than the energies' moved an energy of adsorption by up to 0.02 eV (1.6%), a wider cell (where the site was the same) by 0.01 eV (1.2%), and more held layers by 0.09 eV (7.5%), where the percentages are of those energies' mean size.", "method": "Plane-wave PAW DFT in our DFT code. rev-vdW-DF2 made the structures and vibrations, from starts that learned potentials proposed, and r²SCAN+rVV10, optB88-vdW and RPBE are single points on those structures. optB88-vdW is close kin to rev-vdW-DF2, so their agreement shows little, and RPBE has no dispersion, so it binds large fragments too weakly. A star marks what is adsorbed. Each fragment is alone in its cell on a clean face, where a film that grows is crowded and rough. Energies are electronic, with no zero-point energy unless they say so. The slab is Co48Si96, with its lowest 72 atoms held, in a cell of 1.49 nm² by 30 Å, with a dipole correction. Its k-mesh is 2×2 shifted for structures and 3×3 shifted for energies, which are extrapolated from a Gaussian smearing of 0.2 eV. Each energy had a search for lower electronic states. rev-vdW-DF2's also tested for a magnet, and the other methods have spin only where it found one. Wavenumbers are with the slab held still, so by the reduced mass the stretch of a bond to one of its atoms is too low, by up to about half where that atom is much the lighter. Reactants and products are each at their lowest found, and apart, from runs that aren't among those timed here. Atoms count as bonded within 1.22 times the sum of their covalent radii plus 0.1 Å, and hollows of different stacking aren't told apart.", "search": "The learned potential PET-MAD began 18 scans and 40 guesses with the bonds half made, and refined the lowest, which it also tried at 24 other places. Another learned potential climbed from 32 copies of the lowest tops. DFT tried 3 of the lowest paths, and a lower one may exist. Moves between sites and conformers are taken to be faster than the step. One calculator jumped between all these structures, which is the likely cause of any warning on its trajectory's energy.", "known_errors": ["Against 15 barriers of small molecules on Ru, Rh, Ir and NiAl, derived from measurements (three are those of functionals that match molecular beams, one of them RPBE), the mean absolute error was 0.41 eV (46% of the mean size) in rev-vdW-DF2, 0.50 (55%) in r²SCAN+rVV10, 0.35 (39%) in optB88-vdW and 0.16 (18%) in RPBE. On average rev-vdW-DF2 put the 7 from the gas 0.56 eV (77%) too low, the 5 splittings on the surface 0.29 eV (31%) too low and the 3 recombinations 0.28 eV (22%) too high. In rev-vdW-DF2, 29 differences between them of over 0.2 eV (0.87 on average) were 58% off, and 86% had the right sign. So rev-vdW-DF2 missed our pass mark (0.2 eV and 25%, with differences under 50% off and 85% right in sign). RPBE met it. Trends between faces are barely tested. No measured case had a halogen, a precursor or a large ligand, or was on Mo or a silicide.", "A random 162 steps were searched again on PET-MAD alone, about three times as hard and from another seed. In rev-vdW-DF2 its top was over 0.1 eV lower (about 14% of a typical barrier) in 24, and that much higher in 11. Only 10 of the lower ones were converged saddles that lead to the products, and those were at most 0.5 eV lower.", "As a test of the program alone, VASP made r²SCAN+rVV10 single points on the same structures for 1099 steps of smaller fragments without spin. Its barriers differed from our DFT code's by a mean 0.004 eV (0.6% of their mean size), and by at most 0.03."], "outcome": "The top is a saddle that was converged on DFT's forces, with a negative curvature along its mode. DFT relaxations from its two sides gave the structures before and after it. Those could stop at 0.05 eV/Å, so either may be a shelf and no true minimum.", "top_above_the_reactants_eV": {"rev-vdW-DF2": 1.22, "r²SCAN+rVV10": 1.22, "optB88-vdW": 1.27, "RPBE": 1.45, "range": "0.23 eV, 18% of their mean size (0.05 eV without RPBE)"}, "reaction_energy_eV": {"rev-vdW-DF2": 0.09, "r²SCAN+rVV10": -0.26, "optB88-vdW": 0.3, "RPBE": 0.16, "range": "0.56 eV, 277% of their mean size (0.56 eV without RPBE)", "signs": "differ"}, "rates": {"about": "By transition-state theory, at kT/h over the highest in free energy of the top and the two sides, with no tunnelling, diffusion or count of equivalent paths. Where two fragments meet, a constant is per site, and is to be multiplied by both coverages. The adsorbate's atoms vibrate harmonically on a rigid slab, with imaginary modes and those under 50 cm⁻¹ raised to that, which understates the entropy of what is loosely bound.", "°C": [200, 300, 400], "forward": {"rev-vdW-DF2_zero_point_change_to_the_top_eV": -0.05, "rev-vdW-DF2_prefactor_over_the_top_at_300_°C_per_s": "5.4e+12", "log10_rate_constant_per_s": {"rev-vdW-DF2": [0.2, 2.4, 4.0], "r²SCAN+rVV10": [0.2, 2.5, 4.0], "optB88-vdW": [-0.4, 2.0, 3.6], "RPBE": [-2.2, 0.4, 2.3], "range": [2.4, 2.1, 1.7], "range_without_RPBE": [0.6, 0.5, 0.4]}}, "backward": {"rev-vdW-DF2_zero_point_change_to_the_top_eV": -0.01, "rev-vdW-DF2_prefactor_over_the_top_at_300_°C_per_s": "1.9e+13", "log10_rate_constant_per_s": {"rev-vdW-DF2": [1.3, 3.4, 4.9], "r²SCAN+rVV10": [-2.3, 0.4, 2.4], "optB88-vdW": [3.0, 4.8, 6.1], "RPBE": [-0.3, 2.1, 3.8], "range": [5.3, 4.4, 3.7], "range_without_RPBE": [5.3, 4.4, 3.7]}}}, "in_rev-vdW-DF2": {"apart": {"SiClN(C(CH3)(NCH(CH3)2))(CH(CH3)2)*": "N to 1 Si; Si to 1 Co and 2 Si", "iPr-amd*": "N to 1 Si; N to 1 Co and 1 Si", "SiCl*": "Si to 3 Co and 4 Si"}, "along_the_path": {"before": {"eV_against_the_top_on_the_structures_mesh": -0.29, "parting_N17–Si18_Å": 1.95, "bonded": "N to 1 Co; N to 1 Si; Si to 1 Co and 3 Si"}, "top": {"eV_against_the_top_on_the_structures_mesh": 0.0, "parting_N17–Si18_Å": 2.87, "bonded": "N to 1 Co; N to 1 Si; Si to 1 Co and 2 Si"}, "after": {"eV_against_the_top_on_the_structures_mesh": -0.23, "parting_N17–Si18_Å": 3.65, "bonded": "N to 1 Co; N to 1 Si; Si to 1 Co and 2 Si"}}, "at_the_top": {"bonds_to_the_slab_Å": {"N6–Co(s)": [2.04], "N17–Si(s)": [1.85], "Si18–Co(s)": [2.11], "Si18–Si(s)": [2.35, 2.77]}, "own_bonds_Å": {"C1–C5": 1.51, "C5–N6": 1.32, "N6–C7": 1.5, "C7–C9": 1.53, "C7–C13": 1.53, "C5–N17": 1.37, "Si18–Cl19": 2.08, "N17–C20": 1.5, "C20–C22": 1.53, "C20–C26": 1.53}, "bader_charge_e": -0.51, "bader_charges_e": {"C1": 0.02, "C5": 0.98, "N6": -1.09, "C7": 0.29, "C9": 0.01, "C13": 0.02, "N17": -1.37, "Si18": 0.88, "Cl19": -0.72, "C20": 0.29, "C22": 0.01, "C26": 0.02}, "work_function_eV": {"clean": 5.15, "with_it": 4.0}, "d_band_centre_of_the_bonded_atoms_when_clean_eV": -1.25, "largest_move_of_a_slab_atom_Å": 0.44, "wavenumbers_cm-1": "31i 46 58 67 74 83 93 106 118 147 158 159 168 184 202 209 223 241 252 256 290 331 341 380 393 423 447 475 548 572 594 702 764 810 865 899 900 903 928 933 987 1003 1020 1098 1103 1109 1124 1143 1152 1273 1291 1311 1340 1346 1353 1354 1369 1373 1391 1415 1418 1421 1427 1434 1439 1445 1451 1452 1455 1499 2852 2920 2933 2935 2940 2942 2985 2993 2996 2998 3003 3012 3015 3017 3025 3059 3113", "structure_Å": "C1 0.00 0.00 4.04; H2 0.81 0.73 4.19; H3 -0.88 0.36 4.58; H4 0.32 -0.94 4.49; C5 -0.23 -0.15 2.56; N6 -0.68 0.82 1.79; C7 -1.23 2.08 2.42; H8 -1.54 2.67 1.54; C9 -0.22 2.95 3.17; H10 -0.11 2.67 4.23; H11 -0.57 3.99 3.14; H12 0.78 2.93 2.70; C13 -2.52 1.85 3.21; H14 -2.36 1.50 4.24; H15 -3.19 1.14 2.70; H16 -3.06 2.81 3.28; N17 0.16 -1.34 1.98; Si18 2.97 -1.43 1.43; Cl19 3.42 -0.61 3.29; C20 -0.18 -2.64 2.66; H21 -0.32 -3.31 1.79; C22 -1.54 -2.61 3.37; H23 -1.51 -2.12 4.35; H24 -2.30 -2.11 2.75; H25 -1.87 -3.64 3.53; C26 0.93 -3.27 3.49; H27 1.84 -3.40 2.89; H28 0.61 -4.27 3.81; H29 1.20 -2.69 4.39; Co(s) -0.65 0.73 -0.24; Si(s) 0.33 -1.30 0.14; Co(s) 2.52 -1.09 -0.61; Si(s) 3.78 -3.21 0.13; Si(s) 3.74 0.79 -0.03"}}, "notes": ["Whatever has over nine atoms other than H is in a wider cell than the rest. Each energy is taken against its own cell's clean slab."], "run_times": ["a search for a fragment's poses with the learned potential PET-MAD (173 atoms): 1,489 s on 16 vCPUs (AMD EPYC).", "a search for a step's saddles with the learned potential PET-MAD (173 atoms): 3,217 s on 16 vCPUs (Intel Xeon).", "rev-vdW-DF2 search for a saddle and its ends in our DFT code, with the learned potential PET-MAD choosing the steps, 2 runs (173 atoms): 2,281 to 2,414 s each on 16 vCPUs (Intel Xeon).", "rev-vdW-DF2 relaxation of a slab in our DFT code (144 atoms): 66 s on 16 vCPUs (AMD EPYC).", "rev-vdW-DF2 single point on a slab in our DFT code, with a search for lower electronic states, 2 runs (144 atoms): 41 to 635 s each on 16 vCPUs (AMD EPYC).", "r²SCAN+rVV10 single point on a slab in our DFT code, with a search for lower electronic states, 2 runs (144 to 173 atoms): 256 to 489 s each on 16 vCPUs (AMD EPYC, Intel Xeon).", "optB88-vdW single point on a slab in our DFT code, with a search for lower electronic states, 2 runs (144 to 173 atoms): 76 to 300 s each on 16 vCPUs (AMD EPYC, Intel Xeon).", "RPBE single point on a slab in our DFT code, with a search for lower electronic states, 2 runs (144 to 173 atoms): 65 to 129 s each on 16 vCPUs (AMD EPYC, Intel Xeon).", "searches for saddles and their ends with a learned potential, and not DFT (173 atoms): 54 s on one shared H100.", "a run of our DFT code that needed more memory (173 atoms): 621 s on 16 vCPUs (AMD EPYC).", "rev-vdW-DF2 single point on a slab in our DFT code, with a search for lower electronic states (173 atoms): 374 s on 32 vCPUs (AMD EPYC).", "rev-vdW-DF2 force constants of an adsorbate by finite differences in our DFT code, 5 runs (173 atoms): 1,097 to 2,438 s each on 16 vCPUs (AMD EPYC, Intel Xeon)."]}